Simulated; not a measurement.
{"series": "A free film of monoclinic (P2₁/c) ZrO2 with (-101) faces, 8 layers of cations thick, at its crystal's own lattice, with n × (O added as a peroxide) on each face of the cell", "what_changes": "the number n", "about": "These values are gathered from the members' own records, and the series may have further members that aren't given here. A pair of members is compared in the methods that have both. The methods disagree on it if two put it in opposite orders, each by more than any stated margin, and it's otherwise too close to tell if one is within that margin. Signs are counted likewise. A percentage is null where the mean size is within the margin. Agreement between methods doesn't show that they're right.", "quantities": [{"quantity": "the mean surface energy of its two faces, against free O2 at 0 K, in J/m²", "methods_and_checks": ["Single points, in VASP unless another code is named, on r²SCAN+rVV10 structures that the learned potential PET-MAD searched, at 0 K with static nuclei. One-shot HSE06 is HSE06's energy and levels on r²SCAN+rVV10's orbitals, without self-consistency. It hasn't been checked against measurements. A search with twice the effort, from another seed, found a lower form, by over 0.02 J/m², in 3 of 34 films with an ending or moved ions that keep their phase. The largest gain was 0.09 J/m², or 8% of their mean surface energy. The records give the forms so found, but a film with no such start may have missed as much."], "members": [{"member": "n = 1", "r²SCAN+rVV10": 1.732, "r²SCAN": 1.54, "PBEsol": 1.379, "LDA": 1.499, "one-shot HSE06": 1.465, "HSE06": 1.458}, {"member": "n = 3", "r²SCAN+rVV10": 2.17, "r²SCAN": 2.068, "PBEsol": 1.77, "LDA": 1.633, "one-shot HSE06": 2.12}], "agreement": {"margin": 0.02, "all methods": {"on_each_member's_sign": {"agree": 2, "disagree": 0}, "on_each_pair's_order": {"agree": 1, "disagree": 0}}, "r²SCAN against r²SCAN+rVV10": {"on_each_member's_sign": {"agree": 2, "disagree": 0}, "on_each_pair's_order": {"agree": 1, "disagree": 0}, "mean_difference": -0.147, "mean_absolute_difference_as_percent_of_the_mean_size": 7.5, "mean_absolute_difference_in_changes_between_members_as_percent_of_their_mean_size": 20.5}, "PBEsol against r²SCAN+rVV10": {"on_each_member's_sign": {"agree": 2, "disagree": 0}, "on_each_pair's_order": {"agree": 1, "disagree": 0}, "mean_difference": -0.376, "mean_absolute_difference_as_percent_of_the_mean_size": 19.3, "mean_absolute_difference_in_changes_between_members_as_percent_of_their_mean_size": 10.7}, "LDA against r²SCAN+rVV10": {"on_each_member's_sign": {"agree": 2, "disagree": 0}, "on_each_pair's_order": {"agree": 1, "disagree": 0}, "mean_difference": -0.385, "mean_absolute_difference_as_percent_of_the_mean_size": 19.7, "mean_absolute_difference_in_changes_between_members_as_percent_of_their_mean_size": 69.4}, "one-shot HSE06 against r²SCAN+rVV10": {"on_each_member's_sign": {"agree": 2, "disagree": 0}, "on_each_pair's_order": {"agree": 1, "disagree": 0}, "mean_difference": -0.158, "mean_absolute_difference_as_percent_of_the_mean_size": 8.1, "mean_absolute_difference_in_changes_between_members_as_percent_of_their_mean_size": 49.5}}}, {"quantity": "the film's energy over the compound's usual crystal, against free O2 at 0 K, in meV per cation", "methods_and_checks": ["Single points, in VASP unless another code is named, on r²SCAN+rVV10 structures that the learned potential PET-MAD searched, at 0 K with static nuclei. One-shot HSE06 is HSE06's energy and levels on r²SCAN+rVV10's orbitals, without self-consistency. It hasn't been checked against measurements. A search with twice the effort, from another seed, found a lower form, by over 0.02 J/m², in 3 of 34 films with an ending or moved ions that keep their phase. The largest gain was 0.09 J/m², or 8% of their mean surface energy. The records give the forms so found, but a film with no such start may have missed as much."], "members": [{"member": "n = 1", "r²SCAN+rVV10": 478.2, "r²SCAN": 425.1, "PBEsol": 380.7, "LDA": 413.8, "one-shot HSE06": 404.3, "HSE06": 402.4}, {"member": "n = 3", "r²SCAN+rVV10": 598.8, "r²SCAN": 570.7, "PBEsol": 488.4, "LDA": 450.8, "one-shot HSE06": 585.1}], "agreement": {"margin": 3.0, "all methods": {"on_each_member's_sign": {"agree": 2, "disagree": 0}, "on_each_pair's_order": {"agree": 1, "disagree": 0}}, "r²SCAN against r²SCAN+rVV10": {"on_each_member's_sign": {"agree": 2, "disagree": 0}, "on_each_pair's_order": {"agree": 1, "disagree": 0}, "mean_difference": -40.6, "mean_absolute_difference_as_percent_of_the_mean_size": 7.5, "mean_absolute_difference_in_changes_between_members_as_percent_of_their_mean_size": 20.7}, "PBEsol against r²SCAN+rVV10": {"on_each_member's_sign": {"agree": 2, "disagree": 0}, "on_each_pair's_order": {"agree": 1, "disagree": 0}, "mean_difference": -104.0, "mean_absolute_difference_as_percent_of_the_mean_size": 19.3, "mean_absolute_difference_in_changes_between_members_as_percent_of_their_mean_size": 10.7}, "LDA against r²SCAN+rVV10": {"on_each_member's_sign": {"agree": 2, "disagree": 0}, "on_each_pair's_order": {"agree": 1, "disagree": 0}, "mean_difference": -106.0, "mean_absolute_difference_as_percent_of_the_mean_size": 19.7, "mean_absolute_difference_in_changes_between_members_as_percent_of_their_mean_size": 69.3}, "one-shot HSE06 against r²SCAN+rVV10": {"on_each_member's_sign": {"agree": 2, "disagree": 0}, "on_each_pair's_order": {"agree": 1, "disagree": 0}, "mean_difference": -43.8, "mean_absolute_difference_as_percent_of_the_mean_size": 8.1, "mean_absolute_difference_in_changes_between_members_as_percent_of_their_mean_size": 49.9}}}, {"quantity": "the film's gap, in eV", "methods_and_checks": ["Single points, in VASP unless another code is named, on r²SCAN+rVV10 structures that the learned potential PET-MAD searched, at 0 K with static nuclei. One-shot HSE06 is HSE06's energy and levels on r²SCAN+rVV10's orbitals, without self-consistency. The crystals' ionisation energies in HSE06, one-shot or self-consistent, against 9 from photoemission on oxides and GaN: 7% off on average (our mark is 10%), and 3 are too large in size; the changes between them are 71% off (mark 50%), and 24 of 27 go the right way. This missed our marks. A search with twice the effort, from another seed, found a lower form, by over 0.02 J/m², in 3 of 34 films with an ending or moved ions that keep their phase. The largest gain was 0.09 J/m², or 8% of their mean surface energy. The records give the forms so found, but a film with no such start may have missed as much. One-shot gaps are wider than self-consistent ones by 10% in TiO2, 32% in CeO2, and within 5% of them in our other compounds that had both."], "members": [{"member": "n = 1", "r²SCAN+rVV10": 3.18, "one-shot HSE06": 4.5, "HSE06": 4.34}, {"member": "n = 3", "r²SCAN+rVV10": 3.22, "one-shot HSE06": 4.54}], "agreement": {"margin": 0.05, "all methods": {"on_each_member's_sign": {"agree": 2, "disagree": 0}, "on_each_pair's_order": {"agree": 0, "disagree": 0, "too_close_to_tell": 1}}, "one-shot HSE06 against r²SCAN+rVV10": {"on_each_member's_sign": {"agree": 2, "disagree": 0}, "on_each_pair's_order": {"agree": 0, "disagree": 0, "too_close_to_tell": 1}, "mean_difference": 1.32, "mean_absolute_difference_as_percent_of_the_mean_size": 41.2, "mean_absolute_difference_in_changes_between_members_as_percent_of_their_mean_size": null}}}, {"quantity": "the crystal's ionisation energy through the film's faces, as their mean, in eV", "methods_and_checks": ["Single points, in VASP unless another code is named, on r²SCAN+rVV10 structures that the learned potential PET-MAD searched, at 0 K with static nuclei. One-shot HSE06 is HSE06's energy and levels on r²SCAN+rVV10's orbitals, without self-consistency. The crystals' ionisation energies in HSE06, one-shot or self-consistent, against 9 from photoemission on oxides and GaN: 7% off on average (our mark is 10%), and 3 are too large in size; the changes between them are 71% off (mark 50%), and 24 of 27 go the right way. This missed our marks. A search with twice the effort, from another seed, found a lower form, by over 0.02 J/m², in 3 of 34 films with an ending or moved ions that keep their phase. The largest gain was 0.09 J/m², or 8% of their mean surface energy. The records give the forms so found, but a film with no such start may have missed as much. One-shot gaps are wider than self-consistent ones by 10% in TiO2, 32% in CeO2, and within 5% of them in our other compounds that had both."], "members": [{"member": "n = 1", "r²SCAN+rVV10": 7.63, "one-shot HSE06": 8.36, "HSE06": 8.39}, {"member": "n = 3", "r²SCAN+rVV10": 8.35, "one-shot HSE06": 9.08}], "agreement": {"margin": 0.05, "all methods": {"on_each_member's_sign": {"agree": 2, "disagree": 0}, "on_each_pair's_order": {"agree": 1, "disagree": 0}}, "one-shot HSE06 against r²SCAN+rVV10": {"on_each_member's_sign": {"agree": 2, "disagree": 0}, "on_each_pair's_order": {"agree": 1, "disagree": 0}, "mean_difference": 0.73, "mean_absolute_difference_as_percent_of_the_mean_size": 9.1, "mean_absolute_difference_in_changes_between_members_as_percent_of_their_mean_size": 0.0}}}, {"quantity": "the energy of the change from the bare film, against free O2 at 0 K, in eV for each (O added as a peroxide)", "methods_and_checks": ["Single points, in VASP unless another code is named, on r²SCAN+rVV10 structures that the learned potential PET-MAD searched, at 0 K with static nuclei. One-shot HSE06 is HSE06's energy and levels on r²SCAN+rVV10's orbitals, without self-consistency. It hasn't been checked against measurements. A search with twice the effort, from another seed, found a lower form, by over 0.02 J/m², in 3 of 34 films with an ending or moved ions that keep their phase. The largest gain was 0.09 J/m², or 8% of their mean surface energy. The records give the forms so found, but a film with no such start may have missed as much."], "members": [{"member": "n = 1", "r²SCAN+rVV10": 0.173, "r²SCAN": 0.165, "PBEsol": 0.083, "LDA": -0.039, "one-shot HSE06": 0.215, "HSE06": 0.201}, {"member": "n = 3", "r²SCAN+rVV10": 0.379, "r²SCAN": 0.443, "PBEsol": 0.315, "LDA": 0.086, "one-shot HSE06": 0.554}], "agreement": {"margin": 0.03, "all methods": {"on_each_member's_sign": {"agree": 1, "disagree": 1}, "on_each_pair's_order": {"agree": 1, "disagree": 0}}, "r²SCAN against r²SCAN+rVV10": {"on_each_member's_sign": {"agree": 2, "disagree": 0}, "on_each_pair's_order": {"agree": 1, "disagree": 0}, "mean_difference": 0.028, "mean_absolute_difference_as_percent_of_the_mean_size": 13.0, "mean_absolute_difference_in_changes_between_members_as_percent_of_their_mean_size": 35.0}, "PBEsol against r²SCAN+rVV10": {"on_each_member's_sign": {"agree": 2, "disagree": 0}, "on_each_pair's_order": {"agree": 1, "disagree": 0}, "mean_difference": -0.077, "mean_absolute_difference_as_percent_of_the_mean_size": 27.9, "mean_absolute_difference_in_changes_between_members_as_percent_of_their_mean_size": 12.6}, "LDA against r²SCAN+rVV10": {"on_each_member's_sign": {"agree": 1, "disagree": 1}, "on_each_pair's_order": {"agree": 1, "disagree": 0}, "mean_difference": -0.253, "mean_absolute_difference_as_percent_of_the_mean_size": 91.5, "mean_absolute_difference_in_changes_between_members_as_percent_of_their_mean_size": 39.3}, "one-shot HSE06 against r²SCAN+rVV10": {"on_each_member's_sign": {"agree": 2, "disagree": 0}, "on_each_pair's_order": {"agree": 1, "disagree": 0}, "mean_difference": 0.109, "mean_absolute_difference_as_percent_of_the_mean_size": 39.3, "mean_absolute_difference_in_changes_between_members_as_percent_of_their_mean_size": 64.6}}}, {"quantity": "the mean surface stress, in N/m", "methods_and_checks": ["Single points, in VASP unless another code is named, on r²SCAN+rVV10 structures that the learned potential PET-MAD searched, at 0 K with static nuclei. One-shot HSE06 is HSE06's energy and levels on r²SCAN+rVV10's orbitals, without self-consistency. It hasn't been checked against measurements. A search with twice the effort, from another seed, found a lower form, by over 0.02 J/m², in 3 of 34 films with an ending or moved ions that keep their phase. The largest gain was 0.09 J/m², or 8% of their mean surface energy. The records give the forms so found, but a film with no such start may have missed as much."], "members": [{"member": "n = 1", "r²SCAN+rVV10": 1.42}, {"member": "n = 3", "r²SCAN+rVV10": 0.44}]}]}